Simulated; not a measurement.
{"series": "Crystals of Mg2 with 2 ligands bound by 2 N, 2 ligands bound by 2 N to 2 metal atoms", "what_changes": "the ligands, or the crystal's form", "about": "These values are gathered from the members' own records, and the series may have further members that aren't given here. A pair of members is compared in the methods that have both. The methods disagree on it if two put it in opposite orders, each by more than any stated margin, and it's otherwise too close to tell if one is within that margin. Signs are counted likewise. A percentage is null where the mean size is within the margin. Agreement between methods doesn't show that they're right.", "quantities": [{"quantity": "the static energy of sublimation, in kJ/mol", "methods_and_checks": ["Plane-wave PAW DFT in VASP 6.6.1, at 520 eV, without spin–orbit coupling. rev-vdW-DF2 relaxed the crystal, with its cell and in its starting symmetry unless a mode at Γ proved clearly unstable, and the free molecule. r²SCAN-D4, r²SCAN+rVV10 and, in all but the dearest crystals, PBE0-D4 are single points on those structures. The compound is taken to stay this crystal and to evaporate whole: melting, other crystal forms, the loss of a ligand and decomposition weren't calculated, so a value doesn't show that it can be sublimed. In a check against measurements, rev-vdW-DF2 met our marks for enthalpies and temperatures, but missed our mark for changes between like compounds. They're mostly halides, carbonyls, cyclopentadienyls and β-diketonates, with no amide or alkoxide. Some vibrations, single points and gases' shapes were redone after its first scores. On 69 measured crystals the enthalpy's mean error was 13% in rev-vdW-DF2, 13% in r²SCAN-D4, 19% in r²SCAN+rVV10 and 11% in PBE0-D4, with biases of +8%, +3%, +17% and +3%. Part of that is the measurements', as two of one compound differ by 13% on average, in the 39 that have several. In rev-vdW-DF2 the change between 92 like pairs was off by 14 kJ/mol (81% of its mean size), with the right sign in 40 of the 53 changes of 10 kJ/mol or more. On 29, the kelvins at which a measured pressure is reached were off by 8%, 12%, 8% and 12%, in that order of methods, and the pressures by a mean 1.0, 1.6, 1.0 and 1.7 powers of ten. For the 16 metal-organics, hypothetical packings included, log10 of the calculated pressure over the measured one averaged +1.2, +1.9, +0.1 and +2.4, and 9 M(acac)3's entropies of sublimation were 12 to 20% too high, which r²SCAN+rVV10's high enthalpies offset. Hypothetical packings were off by 24% in 25 enthalpies and 15% in 6 temperatures, in rev-vdW-DF2. The worst temperature, ZrBr4's, was off by -44%."], "members": [{"member": "Mg2(C8H17N2)4 (C8H17N2 is CC[N-]C(C)=NC(C)(C)C) in P2_1/c, COD 4320670", "rev-vdW-DF2": 174.3, "r²SCAN-D4": 148.2, "r²SCAN+rVV10": 179.9, "PBE0-D4": 133.5}, {"member": "Mg2(iPr-amd)4 (iPr-amd is CC(C)N=C(C)[N-]C(C)C) in C2/c, COD 4320669", "rev-vdW-DF2": 174.2, "r²SCAN-D4": 147.3, "r²SCAN+rVV10": 176.6, "PBE0-D4": 136.2}, {"member": "Mg2(C10H18N2P)4 (C10H18N2P is CC(C)(C)c1n[n-]c(C(C)(C)C)p1) in P2_1/c, COD 4084511", "rev-vdW-DF2": 224.1, "r²SCAN-D4": 192.1, "r²SCAN+rVV10": 226.1, "PBE0-D4": 191.2}], "agreement": {"margin": 2.0, "all methods": {"on_each_member's_sign": {"agree": 3, "disagree": 0}, "on_each_pair's_order": {"agree": 2, "disagree": 1}}, "r²SCAN-D4 against rev-vdW-DF2": {"on_each_member's_sign": {"agree": 3, "disagree": 0}, "on_each_pair's_order": {"agree": 2, "disagree": 0, "too_close_to_tell": 1}, "mean_difference": -28.3, "mean_absolute_difference_as_percent_of_the_mean_size": 14.8, "mean_absolute_difference_in_changes_between_members_as_percent_of_their_mean_size": 11.8}, "r²SCAN+rVV10 against rev-vdW-DF2": {"on_each_member's_sign": {"agree": 3, "disagree": 0}, "on_each_pair's_order": {"agree": 2, "disagree": 0, "too_close_to_tell": 1}, "mean_difference": 3.33, "mean_absolute_difference_as_percent_of_the_mean_size": 1.7, "mean_absolute_difference_in_changes_between_members_as_percent_of_their_mean_size": 7.2}, "PBE0-D4 against rev-vdW-DF2": {"on_each_member's_sign": {"agree": 3, "disagree": 0}, "on_each_pair's_order": {"agree": 2, "disagree": 0, "too_close_to_tell": 1}, "mean_difference": -37.2, "mean_absolute_difference_as_percent_of_the_mean_size": 19.5, "mean_absolute_difference_in_changes_between_members_as_percent_of_their_mean_size": 15.8}}}]}